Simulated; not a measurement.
{"formula": "Fe2Co5Si", "space_group": "Pbam", "property": "magnetic ground state among collinear orders", "method": {"name": "r²SCAN", "program": "dft", "known_error": "On metals of V to Ni other than oxides and halides in our tests, it told rightly whether a magnet has a net moment or is an antiferromagnet in 82 of 96, made strong magnets' net moments 14% too large on average, and gave moments to 13 of 22 that have no magnetic order. Its competing phases and elements may have used any of our builds. Put on one zero, their energies agreed within 0.13 meV per atom in nine of ten, but about one magnetic run in fifty ended in another state."}, "notes": ["The moments are spins alone, and a site's is that within a sphere whose radius is about 0.4 of its atom's shortest bond.", "A label such as Co1 counts that element's sites, in the structure's order.", "Moments that are too large can reverse the polarisation's sign, as they do in iron.", "r²SCAN puts the magnetic metals Cr, Fe and Co too low in energy beside many of their compounds, so one that has been made can seem unstable, most of all where that element is among its competing phases.", "In our tests r²SCAN made most magnetic metals' net moments too large, a few by over half. A weak moment can be several times too large, and even a large one may not be real."], "caution": "Some of these results are doubtful; see the notes after them.", "values": {"magnetic_order": "ferromagnetic", "kind_of_order_is_decided_in_this_method": true, "net_moment_μB_per_formula_unit": 13.16, "magnetisation_T": 1.75, "site_moments_μB": {"Fe": 2.97, "Co1": 1.58, "Co2": 1.49, "Co3": 1.78, "Si": -0.08}, "spin_polarisation_at_fermi_level_percent": -36, "list_of_orders": [{"order": "parallel spins", "energy_meV_per_magnetic_atom": 0}, {"order": "spins opposed in none of the Co2–Fe pairs at 2.39 Å, half of the Co1–Fe pairs at 2.42 Å, 1/3 of the Co2–Fe pairs at 2.43 Å and half of the Co1–Co3 pairs at 2.48 Å", "energy_meV_per_magnetic_atom": 131}, {"order": "spins opposed in none of the Co2–Fe pairs at 2.39 Å, half of the Co1–Fe pairs at 2.42 Å, none of the Co2–Fe pairs at 2.43 Å and none of the Co1–Co3 pairs at 2.48 Å", "energy_meV_per_magnetic_atom": 163}, {"order": "spins opposed in all of the Co2–Fe pairs at 2.39 Å, half of the Co1–Fe pairs at 2.42 Å, 2/3 of the Co2–Fe pairs at 2.43 Å and all of the Co1–Co3 pairs at 2.48 Å (0.9 to 1.4 μB on Co)", "energy_meV_per_magnetic_atom": 296}]}, "structure": {"cell": {"a": 4.817, "b": 9.442, "c": 3.862}, "sites": [["Fe", "4g", 0.1679, 0.1293, 0], ["Co", "2b", 0, 0, 0.5], ["Co", "4g", 0.173, 0.3859, 0], ["Co", "4h", 0.1292, 0.7459, 0.5], ["Si", "2d", 0, 0.5, 0.5]], "relaxed_in": "r²SCAN", "starting_structure": "a calculated one from the Alexandria database"}, "ground_state": {"method": "r²SCAN", "program": "dft", "energy_above_hull_meV_per_atom": 91}, "notes_on_the_results": {"notes": ["By their coarse meshes of k-points, the list's energies can be several meV off.", "The polarisation is averaged over about 0.1 eV, and is negative since it favours the minority spin.", "This is the lowest state found from 42 collinear starts. The list's distances and energies, per Fe or Co atom, are from rougher runs with fewer k-points, on the structure relaxed from parallel spins. With the two compared states relaxed and with the full k-points, the best other state lies 114 meV per Fe or Co atom higher. The list leaves out further states, from +167 up."]}}